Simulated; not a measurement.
{"formula": "PbFeGe3O7(OH)2·H2O", "space_group": "P2_1/m", "property": "electric field gradients and quadrupole couplings", "method": {"name": "r²SCAN+U (U = 2.5 eV on Fe)", "program": "dft", "known_error": "In our tests on 74 crystals, none a known magnet or with a U, 83 quadrupole couplings lay typically 10% from the measured ones, but small ones can be far off, and in four salts with nearly degenerate d orbitals Fe's Mössbauer splittings were mostly 1.6 to 3 times too large."}, "notes": ["The gradients are for atoms at rest. Vzz is the tensor's principal value of largest size. A coupling is the size of eQVzz/h, for the isotope's tabulated quadrupole moment Q (Stone, IAEA, INDC(NDS)-0833, 2021). A site's number counts its element's sites in the structure's order.", "Spin–orbit coupling is left out, which can move the gradients at and beside Pb. In our tests it moved some heavy elements' by next to nothing, and Bi's in Bi₂Se₃ by over half.", "We haven't compared a gradient at Pb with measurement, so the known error doesn't cover it.", "The gradients are those of the magnetic state, whose order, uneven filling of the orbitals or slight distortion can give a site a gradient or an asymmetry that the structure's symmetry forbids. Where it makes a site's atoms differ, the largest is given. An NQR line leaves out the hyperfine field of that order, which would split it.", "Our tests had no ²H. Where water or a CH₃, NH₃ or NH₄ group turns, a measured coupling is an average, and can be far smaller.", "The remaining notes are on the crystal's structure and ground state.", "In our tests on oxides, the gap in r²SCAN with a U missed measured ones by 0.5 eV on average, and was about as often too wide as too narrow.", "With spin–orbit coupling a gap in r²SCAN+U is usually too narrow, so it needn't be nearer the real one than the gap without.", "r²SCAN+U can choose the wrong magnetic order, or give one to a crystal that really has none."], "caution": "Some of these results are doubtful; see the notes after them.", "values": {"sites": {"Pb": {"Vzz_1e21_V_per_m2": 9.24, "asymmetry": 0.27}, "Fe": {"Vzz_1e21_V_per_m2": 13.8, "asymmetry": 0.39}, "Ge1": {"Vzz_1e21_V_per_m2": -4.3, "asymmetry": 0.33, "isotope": "73Ge", "quadrupole_coupling_size_MHz": 20.4, "highest_NQR_line_MHz": 3.37}, "Ge2": {"Vzz_1e21_V_per_m2": 5.54, "asymmetry": 0.69, "isotope": "73Ge", "quadrupole_coupling_size_MHz": 26.2, "highest_NQR_line_MHz": 4.2}, "O1": {"Vzz_1e21_V_per_m2": 11.0, "asymmetry": 0.65, "Vzz_axis": "along b", "isotope": "17O", "quadrupole_coupling_size_MHz": 6.82, "highest_NQR_line_MHz": 1.91}, "O2": {"Vzz_1e21_V_per_m2": -11.9, "asymmetry": 0.97, "isotope": "17O", "quadrupole_coupling_size_MHz": 7.39, "highest_NQR_line_MHz": 1.96}, "O3": {"Vzz_1e21_V_per_m2": 9.32, "asymmetry": 0.34, "Vzz_axis": "towards a neighbouring Ge", "isotope": "17O", "quadrupole_coupling_size_MHz": 5.77, "highest_NQR_line_MHz": 1.69}, "O4": {"Vzz_1e21_V_per_m2": 9.47, "asymmetry": 0.79, "Vzz_axis": "at 17° to its shortest bond (to Ge)", "isotope": "17O", "quadrupole_coupling_size_MHz": 5.86, "highest_NQR_line_MHz": 1.61}, "O5": {"Vzz_1e21_V_per_m2": 9.94, "asymmetry": 0.92, "Vzz_axis": "at 18° to its shortest bond (to Ge)", "isotope": "17O", "quadrupole_coupling_size_MHz": 6.15, "highest_NQR_line_MHz": 1.65}, "O6": {"Vzz_1e21_V_per_m2": -10.3, "asymmetry": 0.96, "Vzz_axis": "at 88° to the line to its nearest atom, an H", "isotope": "17O", "quadrupole_coupling_size_MHz": 6.35, "highest_NQR_line_MHz": 1.69}, "H1": {"Vzz_1e21_V_per_m2": 3.47, "asymmetry": 0.09, "isotope": "2H", "quadrupole_coupling_size_MHz": 0.24, "highest_NQR_line_MHz": 0.185}, "H2": {"Vzz_1e21_V_per_m2": 3.51, "asymmetry": 0.08, "isotope": "2H", "quadrupole_coupling_size_MHz": 0.242, "highest_NQR_line_MHz": 0.187}}}, "structure": {"cell": {"a": 5.414, "b": 13.59, "c": 5.91, "beta": 111.95}, "sites": [["Pb", "2e", 0.3234, 0.25, 0.149], ["Fe", "2a", 0, 0, 0], ["Ge", "2d", 0.5, 0, 0.5], ["Ge", "4f", 0.0023, 0.629, 0.4639], ["O", "2e", 0.0735, 0.25, 0.4739], ["O", "2e", 0.6835, 0.25, 0.9559], ["O", "4f", 0.1387, 0.1129, 0.8514], ["O", "4f", 0.1596, 0.0616, 0.3749], ["O", "4f", 0.3468, 0.6111, 0.5999], ["O", "4f", 0.3965, 0.5565, 0.1893], ["H", "4f", 0.3457, 0.6906, 0.1447], ["H", "4f", 0.4552, 0.0601, 0.867]], "relaxed_in": "r²SCAN+U (U = 2.5 eV on Fe)", "starting_structure": "a calculated one from the Materials Project"}, "ground_state": {"method": "r²SCAN+U", "program": "dft", "energy_above_hull_meV_per_atom": 0, "magnetic_order": "antiferromagnetic"}, "notes_on_the_results": {"notes": ["By Löwdin's projections, O1's p orbital along the axis of Vzz holds 1.51 electrons, and the two across it 1.79 each on average; O2's p orbital along the axis of Vzz holds 1.89 electrons, and the two across it 1.57 each on average; O6's p orbital along the axis of Vzz holds 1.87 electrons, and the two across it 1.61 each on average. These counts move charge from anions to cations, so they compare only between sites with like neighbours, and to about 0.03 electron. In our tests such counts followed large changes of a gradient, but not always those of about 10%.", "Where the asymmetry is near 1, Vzz's sign and axis say little.", "The remaining notes are on the crystal's structure and ground state.", "The electrons with a U may settle in several states, and this is the lowest that a search found in this cell.", "The ground state's band edges weren't searched for again with spin–orbit coupling, so its gap with that may be too wide."]}, "run_times": {"this_property": ["r²SCAN+U single point with electric field gradients (76 atoms, 48 k-points, spin-polarised): 2.8 min on 16 vCPUs (AMD EPYC).", "r²SCAN+U single point (76 atoms, 48 k-points, spin-polarised): 3.2 min on 16 vCPUs (AMD EPYC).", "Together these used 96 vCPU-minutes."]}}